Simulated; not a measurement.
{"formula": "Ba2AgAuZn", "space_group": "P2_1/m", "property": "Mössbauer parameters", "of": {"nucleus": "197Au"}, "method": {"name": "r²SCAN", "program": "dft", "known_error": "Those of linear gold(I) were 11 to 38% too small, and those of square-planar gold(III) up to 1.9 mm/s off, most of all where the measured one is near zero."}, "notes": ["Spin–orbit coupling is left out, which can move the gradients at and beside Au. In our tests it moved some heavy elements' by next to nothing, and Bi's in Bi₂Se₃ by over half.", "The line was fitted to shifts from −1.47 to +2.45 mm/s, so one outside that range may be further off."], "values": {"sites": {"Au": {"isomer_shift_mm_per_s": null, "quadrupole_splitting_mm_per_s": 2.75, "Vzz_1e21_V_per_m2": 24.7, "asymmetry": 0.56, "Vzz_axis": "at 88° to its shortest bond (to Zn)"}}}, "structure": {"cell": {"a": 8.258, "b": 4.792, "c": 8.716, "beta": 112.7}, "sites": [["Ba", "2e", 0.0741, 0.25, 0.2141], ["Ba", "2e", 0.6274, 0.25, 0.3228], ["Ag", "2e", 0.6498, 0.25, 0.9228], ["Au", "2e", 0.0724, 0.25, 0.6068], ["Zn", "2e", 0.2962, 0.25, 0.9292]], "relaxed_in": "r²SCAN", "starting_structure": "a calculated one from the Alexandria database"}, "ground_state": {"method": "r²SCAN", "program": "dft", "energy_above_hull_meV_per_atom": 42, "magnetic_order": "none"}, "notes_on_the_results": {"notes": ["The parameters are for atoms at rest. Velocities are for the γ ray of 77.3 keV. The splitting has the sign of eQVzz, for the ground level's tabulated quadrupole moment Q of +547 mb (Stone, IAEA, INDC(NDS)-0833, 2021).", "At Au the isomer shift comes out as +6.42 mm/s.", "By Löwdin's projections in the DFT code, Au's d orbitals hold 9.72 electrons, and dxy + dx²−y² − (dxz + dyz)/2 − dz² is 0.00, with z along the axis of Vzz. These counts move charge from anions to cations, so they compare only between sites with like neighbours, and to about 0.03 electron. A positive imbalance makes Vzz more positive, but uneven p orbitals, which aren't counted, often outweigh it.", "The isomer shift is against a source in Pt, from the density at the nucleus by a straight line that is fitted to the measured shifts of 12 sites. It misses those by nearly a fifth of their range, so the shift isn't given as a value."]}, "run_times": {"this_property": ["r²SCAN single point with electric field gradients (10 atoms, 1,260 k-points): 4.5 min on 16 vCPUs (Intel Xeon).", "r²SCAN single point with electric field gradients on a coarser k-mesh as a check (10 atoms, 588 k-points): 2.6 min on 4 vCPUs (Intel Xeon).", "r²SCAN single point (10 atoms, 288 k-points): 22 s on 16 vCPUs (AMD EPYC).", "Together these used 88 vCPU-minutes."]}}